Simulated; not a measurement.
{"formula": "Ag2PS3", "space_group": "P2_1/c", "property": "electric field gradients and quadrupole couplings", "method": {"name": "r²SCAN", "program": "dft", "known_error": "In our tests on 74 crystals, 83 quadrupole couplings of various elements lay typically 10% from the measured ones, and within 25% four times in five, though small ones can be far off."}, "notes": ["The gradients are for atoms at rest. Vzz is the tensor's principal value of largest size. A coupling is the size of eQVzz/h, for the isotope's tabulated quadrupole moment Q (Stone, IAEA, INDC(NDS)-0833, 2021). A site's number counts its element's sites in the structure's order.", "The remaining notes are on the crystal's structure and ground state.", "r²SCAN puts Cu's and Ag's filled d levels too high, so such a compound's gap is typically 0.6 to 1.1 eV too narrow, and can close."], "caution": "Some of these results are doubtful; see the notes after them.", "structure": {"cell": {"a": 6.678, "b": 11.585, "c": 20.026, "beta": 93.4}, "sites": [["Ag", "4e", -0.0142, 0.1512, 0.1299], ["Ag", "4e", 0.0379, 0.1231, 0.8852], ["Ag", "4e", 0.0131, 0.5923, 0.1564], ["Ag", "4e", 0.4258, 0.697, 0.4952], ["Ag", "4e", 0.4078, 0.5405, 0.9043], ["Ag", "4e", 0.4151, 0.7086, 0.1997], ["P", "4e", 0.0396, 0.0947, 0.5126], ["P", "4e", 0.3305, 0.5037, 0.7319], ["P", "4e", 0.442, 0.0101, 0.1269], ["S", "4e", 0.0375, 0.6191, 0.8915], ["S", "4e", 0.1573, 0.6467, 0.7322], ["S", "4e", 0.1354, 0.6916, 0.0537], ["S", "4e", 0.1792, 0.1472, 0.2463], ["S", "4e", 0.1979, 0.0226, 0.0609], ["S", "4e", 0.3347, 0.1129, 0.4986], ["S", "4e", 0.3936, 0.6574, 0.3725], ["S", "4e", 0.4108, 0.1428, 0.8881], ["S", "4e", 0.4208, 0.0136, 0.7037]], "relaxed_in": "r²SCAN", "starting_structure": "a measured one from the Crystallography Open Database"}, "values": {"sites": {"Ag1": {"Vzz_1e21_V_per_m2": 5.16, "asymmetry": 0.87}, "Ag2": {"Vzz_1e21_V_per_m2": -6.38, "asymmetry": 0.99}, "Ag3": {"Vzz_1e21_V_per_m2": 10.7, "asymmetry": 0.99}, "Ag4": {"Vzz_1e21_V_per_m2": -9.34, "asymmetry": 0.44}, "Ag5": {"Vzz_1e21_V_per_m2": 6.51, "asymmetry": 0.73}, "Ag6": {"Vzz_1e21_V_per_m2": 9.62, "asymmetry": 0.98}, "P1": {"Vzz_1e21_V_per_m2": 0.99, "asymmetry": 0.52}, "P2": {"Vzz_1e21_V_per_m2": 0.65, "asymmetry": 0.3}, "P3": {"Vzz_1e21_V_per_m2": -0.77, "asymmetry": 0.58}, "S1": {"Vzz_1e21_V_per_m2": 16.4, "asymmetry": 0.47, "Vzz_axis": "towards a neighbouring P", "isotope": "33S", "quadrupole_coupling_size_MHz": 27.5, "highest_NQR_line_MHz": 14.2}, "S2": {"Vzz_1e21_V_per_m2": 16.6, "asymmetry": 0.11, "Vzz_axis": "towards a neighbouring P", "isotope": "33S", "quadrupole_coupling_size_MHz": 27.8, "highest_NQR_line_MHz": 13.9}, "S3": {"Vzz_1e21_V_per_m2": 16.8, "asymmetry": 0.51, "Vzz_axis": "towards a neighbouring P", "isotope": "33S", "quadrupole_coupling_size_MHz": 28.3, "highest_NQR_line_MHz": 14.7}, "S4": {"Vzz_1e21_V_per_m2": 16.3, "asymmetry": 0.36, "Vzz_axis": "towards a neighbouring P", "isotope": "33S", "quadrupole_coupling_size_MHz": 27.4, "highest_NQR_line_MHz": 14.0}, "S5": {"Vzz_1e21_V_per_m2": 17.0, "asymmetry": 0.38, "Vzz_axis": "towards a neighbouring P", "isotope": "33S", "quadrupole_coupling_size_MHz": 28.5, "highest_NQR_line_MHz": 14.6}, "S6": {"Vzz_1e21_V_per_m2": 17.9, "asymmetry": 0.24, "Vzz_axis": "towards a neighbouring P", "isotope": "33S", "quadrupole_coupling_size_MHz": 30.0, "highest_NQR_line_MHz": 15.2}, "S7": {"Vzz_1e21_V_per_m2": 18.0, "asymmetry": 0.23, "Vzz_axis": "towards a neighbouring P", "isotope": "33S", "quadrupole_coupling_size_MHz": 30.2, "highest_NQR_line_MHz": 15.2}, "S8": {"Vzz_1e21_V_per_m2": 17.2, "asymmetry": 0.11, "Vzz_axis": "towards a neighbouring P", "isotope": "33S", "quadrupole_coupling_size_MHz": 28.8, "highest_NQR_line_MHz": 14.4}, "S9": {"Vzz_1e21_V_per_m2": 17.3, "asymmetry": 0.2, "Vzz_axis": "towards a neighbouring P", "isotope": "33S", "quadrupole_coupling_size_MHz": 29.0, "highest_NQR_line_MHz": 14.6}}}, "ground_state": {"method": "r²SCAN", "program": "dft", "energy_above_hull_meV_per_atom": 0, "magnetic_order": "none"}, "notes_on_the_results": {"notes": ["By Löwdin's projections, S6's p orbital along the axis of Vzz holds 1.19 electrons, and the two across it 1.75 each on average; S7's p orbital along the axis of Vzz holds 1.18 electrons, and the two across it 1.74 each on average; S9's p orbital along the axis of Vzz holds 1.19 electrons, and the two across it 1.73 each on average. These counts move charge from anions to cations, so they compare only between sites with like neighbours, and to about 0.03 electron. In our tests such counts followed large changes of a gradient, but not always those of about 10%.", "Where the asymmetry is near 1, Vzz's sign and axis say little.", "The remaining notes are on the crystal's structure and ground state.", "The crystal's relaxation moved far from the starting structure."]}, "run_times": {"this_property": ["r²SCAN single point with electric field gradients (72 atoms, 30 k-points): 67 s on 16 vCPUs (AMD EPYC).", "r²SCAN single point (72 atoms, 30 k-points): 1.8 min on 16 vCPUs (AMD EPYC).", "Together these used 46 vCPU-minutes."]}}